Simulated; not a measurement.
{"title": "Diffusion of Ge through NiAl, by Al vacancies", "series": ["Ge in intermetallic compounds, on a host atom's site", "Guests in NiAl, on the Al site"], "method": "Plane-wave PAW DFT in our DFT code, in a neutral periodic cell of the ideal crystal, of fixed size, at 0 K, with no zero-point energy or spin–orbit coupling. The learned potential PET-OMat-S 1.0 proposed starting structures, and gives none of the values. r²SCAN relaxed them with quicker settings: a 2×2×2 k-mesh, a smearing of 0.2 eV, coarser grids, larger cores for a host's late metals, and plane waves that fade out around 390 eV. r²SCAN's energies are single points at those structures, on a 6×6×6 mesh (interpolated from a coarser one) with that cutoff at 510 eV and a search for lower electronic and magnetic states, and are extrapolated from a smearing of 0.1 eV to none. PBEsol, RPBE and optB86b-vdW gave single points on the coarse mesh, with spin only where r²SCAN has moments and with those structures stretched to each one's own lattice, and take r²SCAN's correction for the mesh.", "search": "The potential found 9 forms and tried 52 paths between them. r²SCAN then made 16 relaxations, screened the saddles that could matter by single points, and made 4 climbing-image elastic bands, from bent starts. No saddle's vibrations were calculated. The search allows one vacancy, within 5.2 Å of the guest, and at most one host atom on a wrong site, so it leaves out clusters of vacancies. This is diffusion through the perfect lattice, while in a real film grain boundaries are often much faster.", "definitions": "The migration barrier is the highest saddle of the lowest path found on which the guest can travel without end, over the defect's lowest form. The pair has to travel as a whole, so the vacancy must also get round the guest, or leave it and come back. A binding energy is positive where the two attract. The activation energies are the highest saddle over the lone guest on its site, with and without the cost of making the vacancy, and hold at low temperature while few guests are paired. But where a vacancy costs less than the binding energy, most guests on these sites are paired in equilibrium, so the one with equilibrium vacancies counts from the pair, and equals the migration barrier. Clusters aren't allowed for. A guest that prefers another sort of site has to pay that difference too. A removed host atom goes to a reservoir at either of two limits. Each is where the host meets that pure element (face-centred cubic Ni; face-centred cubic Al) or, if that comes first, where the other element's vacancies cost nothing. Each method has its own limits, which are named as in r²SCAN. These are outer bounds, which ignore antisites, the host's other compounds and any that the guest would form. A relaxation volume is by how much the defect would swell a free crystal, and directions are on the conventional cell's three axes.", "known_errors": "Against measurements, the main method's activation energies with equilibrium vacancies, taken at a pure element's chemical potential or midway between the two and not at these records' narrower limits, were 51% off on average (2.25 eV, and at worst 101% too high, for Mo in MoSi₂) for 10 cases in TiC, ZrC, NbC, NiAl, MoSi₂, TiSi₂, CoSi₂ and TiN, and 9 were too high. That misses our mark for the values. The other functionals erred alike. The cell's size and the search's limits explain a part. The rest, which wasn't tested, is probably that real samples are off stoichiometry, and diffuse by clusters of defects or along boundaries. So diffusion in a real film may be many decades faster. The barrier wasn't checked apart from the other terms. In tests, a final mesh 1.6 times as dense moved 9 barriers by 0.01 eV on average (0.4% of their size, and 0.03 eV at most), and 21 vacancies' formation energies by 0.03 eV on average (1.4% of their size, and 0.13 eV at most). Cells of twice the size moved 14 barriers by 0.09 eV on average (3.0% of their size, and 0.39 eV at most), and 12 vacancies' formation energies by 0.07 eV on average (2.3% of their size, and 0.29 eV at most). VASP in our DFT code's place moved 7 barriers by 0.01 eV on average (0.3% of their size, and 0.02 eV at most), and 4 vacancies' formation energies by 0.01 eV on average (0.3% of their size, and 0.02 eV at most). The search can miss a lower path or form. Of 53 routes that a test searched again, twice as hard and with other potentials, 4 ended with a saddle or a resting form over 0.1 eV lower, and 2 with one that much higher, by up to 23% of the barrier. Binding energies are less sure in proportion. The denser mesh moved 7 of them by 0.03 eV on average (9% of their size, and 0.06 eV at most), and the larger cells moved 10 by 0.04 eV (10%, and 0.14 eV at most).", "doubts": ["Some of these results are doubtful; see the notes after them."], "host": {"name": "NiAl", "structure": "CsCl type", "space_group": "Pm-3m (221)", "r²SCAN lattice constants, Å": [2.864, 2.864, 2.864], "r²SCAN bulk modulus, GPa": 176, "supercell": "108 sites, at least 12.15 Å from their images", "formation energy, eV per atom": {"r²SCAN": -0.67, "PBEsol": -0.67, "RPBE": -0.64, "optB86b-vdW": -0.66}, "r²SCAN mean Bader charges, e": {"Ni": -1.94, "Al": 1.94}, "r²SCAN chemical potentials, in eV from the pure elements'": {"Ni-rich": {"Ni": 0.0, "Al": -1.35}, "Al-rich (where Ni vacancies cost nothing)": {"Ni": -1.06, "Al": -0.29}}}, "values": {"migration barrier, eV": {"r²SCAN": 2.1, "PBEsol": 1.99, "RPBE": 1.75, "optB86b-vdW": 1.83}, "vacancy's formation energy, eV": {"against pure Al": {"r²SCAN": 2.3, "PBEsol": 2.22, "RPBE": 2.09, "optB86b-vdW": 2.13}, "Ni-rich": {"r²SCAN": 0.96, "PBEsol": 0.88, "RPBE": 0.81, "optB86b-vdW": 0.82}, "Al-rich (where Ni vacancies cost nothing)": {"r²SCAN": 2.01, "PBEsol": 2.0, "RPBE": 1.86, "optB86b-vdW": 1.88}}, "activation energy with equilibrium vacancies, eV": {"Ni-rich": {"r²SCAN": 2.82, "PBEsol": 2.66, "RPBE": 2.34, "optB86b-vdW": 2.42}, "Al-rich (where Ni vacancies cost nothing)": {"r²SCAN": 3.88, "PBEsol": 3.78, "RPBE": 3.39, "optB86b-vdW": 3.48}}, "the lone vacancy": "It rebuilds itself, which gains 0.47 eV in r²SCAN with the quicker settings. Empty or shared site: Ni. An atom of Ni stands on a site of Al.", "binding energy of the lowest pair, eV": {"r²SCAN": 0.24, "PBEsol": 0.2, "RPBE": 0.22, "optB86b-vdW": 0.22}, "activation energy at a fixed concentration of vacancies, eV": {"r²SCAN": 1.86, "PBEsol": 1.78, "RPBE": 1.53, "optB86b-vdW": 1.6}, "the path's highest hop that moves the guest": {"in which": "the guest moves 2.73 Å", "its top over the lowest pair, eV": {"r²SCAN": 1.58, "PBEsol": 1.54, "RPBE": 1.25, "optB86b-vdW": 1.35}}, "directions": "That barrier is for travel in all three dimensions.", "agreement": "r²SCAN, PBEsol, RPBE and optB86b-vdW put the migration barrier from 1.75 to 2.10 eV, a spread of 17% of r²SCAN's value."}, "rates": {"about": "Each is log₁₀ of a rate in s⁻¹, as ν exp(−E/kT) with that functional's energy. ν is 6.2 THz, the frequency in a sine-shaped well of the limiting hop's r²SCAN height, length and mass. That leaves out the entropy and the number of equivalent hops, which can add two or more decades, and an error of 0.1 eV is 0.75 decades at 400 °C.", "one pair's passages over the highest saddle": {"100 °C": {"r²SCAN": -15.6, "PBEsol": -14.1, "RPBE": -10.9, "optB86b-vdW": -11.9}, "400 °C": {"r²SCAN": -3.0, "PBEsol": -2.1, "RPBE": -0.3, "optB86b-vdW": -0.9}, "800 °C": {"r²SCAN": 2.9, "PBEsol": 3.5, "RPBE": 4.6, "optB86b-vdW": 4.2}}}, "the lowest form, in r²SCAN": {"form": "The guest is on a site of Al, 0.22 Å from its centre. Empty or shared site: Ni (2.3 Å from the guest). An atom of Ni (2.6 Å from the guest) stands on a site of Al.", "guest's nearest atoms' distances, Å": {"Ni": [2.41, 2.41, 2.44, 2.48, 2.53, 2.53, 2.61, 2.63], "Al": [2.8, 2.8, 2.99, 2.99, 3.08]}, "guest's Bader charge, e": -0.13, "guest's Bader volume, Å³": 15.3, "guest's moment, μB": 0.0, "relaxation volume, Å³": -6.2, "atoms around the guest (x y z from it, Å)": "Ni -1.37 1.57 1.20; Ni 1.57 -1.37 1.20; Ni 1.50 1.50 1.21; Ni -1.32 -1.32 -1.62; Ni -1.32 1.47 -1.58; Ni 1.47 -1.32 -1.59; Ni 1.47 1.47 -1.58; Ni 0.01 0.01 2.63; Al 0.06 -2.79 -0.17; Al -2.79 0.06 -0.17; Al 2.98 0.09 -0.20; Al 0.09 2.98 -0.20; Al 0.09 0.09 -3.08"}, "the highest saddle, in r²SCAN": {"on a hop in which": "an atom of Al moves 2.8 Å", "that atom's nearest atoms' distances, Å": {"Ni": [2.26, 2.27, 2.3, 2.3]}, "guest's nearest atoms' distances, Å": {"Ni": [2.41, 2.42, 2.42, 2.42, 2.48, 2.48, 2.48, 2.49], "Al": [2.87, 2.89, 2.92, 2.92, 2.93]}, "guest's Bader charge, e": -0.08, "guest's Bader volume, Å³": 14.0, "guest's moment, μB": 0.0, "relaxation volume, Å³": 0.3, "atoms around the guest (x y z from it, Å)": "Ni 1.55 1.40 1.21; Ni -1.55 1.40 1.22; Ni 1.41 -1.39 1.40; Ni -1.41 -1.39 1.40; Ni -1.40 -1.44 -1.46; Ni 1.40 -1.44 -1.46; Ni -1.43 1.40 -1.46; Ni 1.44 1.41 -1.46; Al 0.00 2.87 -0.01; Al 0.00 -2.89 -0.01; Al 0.00 -0.01 -2.92; Al -2.92 -0.05 -0.05; Al 2.93 -0.05 -0.06; Al 0.01 1.36 2.91"}, "path": {"about": "Energies here are r²SCAN's with the quicker settings, over form A, which is the lowest with the final ones. These hops can be repeated without end, and each round advances the guest by 1.65 Å along [1 -1 1] on average.", "forms": {"A": {"energy, eV": 0.0, "form": "The guest is on a site of Al, 0.22 Å from its centre. Empty or shared site: Ni (2.3 Å from the guest). An atom of Ni (2.6 Å from the guest) stands on a site of Al."}, "B": {"energy, eV": 0.41, "form": "The guest is on a site of Al, 0.07 Å from its centre. Empty site: Al (2.8 Å from the guest)."}, "C": {"energy, eV": 0.7, "form": "The guest is on a site of Al, 0.01 Å from its centre. Empty site: Al (4.0 Å from the guest)."}}, "hops": [{"from": "A", "to": "B", "in which": "an atom of Ni moves 2.36 Å", "top, eV": 0.92}, {"from": "B", "to": "C", "in which": "an atom of Al moves 2.8 Å", "top, eV": 2.09}, {"from": "C", "to": "B", "in which": "an atom of Al moves 2.8 Å", "top, eV": 2.09}, {"from": "B", "to": "B", "in which": "the guest moves 2.73 Å", "top, eV": 1.55}, {"from": "B", "to": "A", "in which": "an atom of Ni moves 2.36 Å", "top, eV": 0.92}]}, "notes_on_the_results": {"doubts": ["A host atom's hop limits the path, and atoms can take wrong sites well under its top. Cycles with two host atoms on wrong sites weren't tried, so the barrier is an upper bound."]}, "run_times": ["r²SCAN relaxation of the perfect supercell, in our DFT code (108 atoms): 32 s on 16 vCPUs (AMD EPYC).", "r²SCAN single points at the full cutoff, on the fine mesh with a search for lower electronic states, and on the coarse mesh, in our DFT code, 7 runs (107 to 108 atoms): 1,017 to 3,067 s each on 16 vCPUs (AMD EPYC, AMD EPYC 9755, Intel Xeon).", "single points in PBEsol, RPBE, optB86b-vdW, in our DFT code, 4 runs (107 to 108 atoms): 93 to 1,300 s each on 8 vCPUs (AMD EPYC, Intel Xeon).", "relaxations of a reference crystal or molecule in each functional, in our DFT code, 8 runs (1 to 8 atoms): 6 to 23 s each on 8 vCPUs (AMD EPYC, Intel Xeon).", "a search for forms and paths with the learned potential PET-OMat-S 1.0, which only proposes structures (107 atoms): 405 s on 8 vCPUs (Intel Xeon).", "a stretch of the search for the lowest path, which is many r²SCAN relaxations and elastic bands, in our DFT code (107 atoms): 588 s on 16 vCPUs (AMD EPYC).", "a search for single sites' forms with the learned potential PET-OMat-S 1.0, which only proposes structures, 2 runs (107 to 108 atoms): 37 to 195 s each on 4 vCPUs (AMD EPYC, Intel Xeon).", "r²SCAN relaxations of one site, in our DFT code, 2 runs (107 to 108 atoms): 35 to 54 s each on 8 vCPUs (AMD EPYC)."]}